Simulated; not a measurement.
{"film": "amorphous InGaZnO₄ of low density (5.53 g/cm³)", "defect": "one added F", "series": "Added F atoms in amorphous InGaZnO₄ of low density (5.53 g/cm³), from site to site", "method": "Plane-wave PAW DFT in our DFT code, at the one k-point (¼, ¼, ¼) and at the film's own fixed lattice. r²SCAN found the structures, with the middle of a smooth cutoff at 330 eV in the searches and then at 540 eV. HSE06, DD-PBE0 and HISS are single points at those structures, at 510 eV. DD-PBE0 has 1/ε∞ = 0.292 of exact exchange, by the film's calculated ε∞, and HISS is a double range-separated hybrid. An even number of electrons was relaxed without spin, and then tested for a lower magnetic state in r²SCAN, but not in the hybrids. \"HSE06, relaxed\" is no single point, but has each structure converged again in HSE06. At each charge DFT relaxed starting structures about the site. Where a first round of those gave a form of the wanted sort, with an even number of electrons, a learned potential proposed more. The lowest form of that sort was taken, which needn't be the lowest in the cell. Where hops were searched, it then settled, step by step, into any lower minimum that it reaches with its charge kept, either over less than 0.2 eV or, if that minimum is no hop away, by a way no higher than its lowest hop. The film wasn't annealed about it. Only the ion F⁻ was searched, between the film's atoms or in the place of an O that it pushes out. The first starts lay within about 3.5 Å of the chosen O, and were followed wherever they relaxed to. A formation energy has the Fermi level at the same method's conduction edge, counts F from ½F₂ at rest, and has Kumagai and Oba's correction for a charge's images. The edges are from a 2×2×2 mesh through Γ. Electrons that spread over more than a quarter of the atoms are the band's, and give no value. Atoms' charges and spins, lengths and harmonic wavenumbers are r²SCAN's, the last with all but the defect's own atoms held. A free energy adds the ideal gases, those atoms' modes and an O₂'s spin states, less the chosen O's three modes for each O of the film that those atoms include or replace, and no other change in the film's vibrations or edges. To see whether the glass itself had relaxed, each of r²SCAN's forms was undone and relaxed, which can miss a gain. A form one hop away wasn't, and may include one. It's the end of a hop that was recorded, and others may end lower. In, Ga and Zn count as bonded to O, F or N within 2.65, 2.35 and 2.5 Å, and to Cl within 0.35 more. Two anions are bonded within 2.1 Å, or 2.3 with Cl. A metal's count of O leaves out an added O₂. Its bond to O is broken or made if it passes that length by 0.15 Å on both sides. Coordinates are in Å from the middle of the defect's anions, or from the O that has most of a lone hole, as are a form's distances to the chosen site and to other forms. The film's change leaves out any atom that is added or taken out, with its bonds.", "film's_making": "The film is modelled by 8 cubic, periodic and stoichiometric cells of 168 atoms, with no surface and no hydrogen of their own. A learned potential cooled each from a melt, at 10 K/ps from 1,900 to 700 K, in a swollen box that it then released, which left it less dense, with wider voids. r²SCAN relaxed the cells to zero pressure, though a cube keeps a shear stress of about 1 GPa, and aged them: it put a vacancy (neutral, and +2) or a proton at each O, or a hydride beside each metal atom, relaxed, undid that and relaxed again, and kept any form that was over 0.04 eV lower with no O–O or metal–metal bond. A wider search can still find lower ones. A sputtered or ALD film isn't made so, and its structure may differ.", "known_errors": "At 30 sites of ten such defects in three compositions, r²SCAN's search was repeated with up to twice the starts and other random shakes. Of their 55 forms, 51 kept their energy within 0.05 eV. The other four differed by 0.3 to 0.5 eV (20 to 35% of r²SCAN's mean gap), two each way, so a search can miss a lower form. In cells four times as large, relaxed again in r²SCAN at the lower cutoff and with no new search, 55 formation energies moved by 0.13 eV, and 39 levels by 0.12 (root mean squares; both about 9% of that gap). Those of charged added O, of two holes and of two trapped electrons moved by up to 0.5. At the same structures, 16 r²SCAN levels differed in VASP by 0.04 eV, and 47 formation energies by 0.08 (root mean squares; 3 and 6% of that gap).", "lab_check": "No energy or level of this defect in an amorphous film was compared with a measurement, so those and their trends with composition are unchecked. In crystals, the enthalpies of making ZnF₂ and GaF₃ from their metals' oxides and F₂, with O₂ given off, were compared with measured ones, at 298 K and with r²SCAN's harmonic modes. HSE06's were 2.5% off (0.05 eV for each F; a root mean square), within our bar of 0.2 eV, r²SCAN's and DD-PBE0's 3%, and HISS's 6%. HSE06's gap of amorphous InGaZnO₄ is 21% under measured ones, and DD-PBE0's and HISS's are 8 to 9% over.", "cell": {"atoms": "In24 Ga24 Zn24 O96", "side_Å": 13.11, "film's_density_g/cm³": 5.53}, "site": "cell 1, site 111, an O that was chosen at random, apart from its cell's others", "cell's_gap_eV": {"r²SCAN": 1.36, "HSE06": 2.53, "DD-PBE0": 3.64, "HISS": 3.42, "HSE06, relaxed": 2.61}, "calculated_static_permittivity_in_the_correction": 11.0, "charges": [{"charge": "−1", "starting_structures": "54", "it_is": "a fluoride ion", "its_anions": [{"atom": "F", "its_metals_(and_how_many_O_each_has)": "Zn at 2.02 Å (3 O), In at 2.31 Å (5 O)", "Bader_charge_e": -0.81}], "from_the_chosen_site_Å": 5.65, "film's_change": {"furthest_move": "O by 2.60 Å", "move_over_0.5_Å": "12 O, 2 Ga and 1 In", "bonds_broken": "4 In–O, 4 Ga–O and 1 Zn–O", "bonds_made": "3 In–O, 1 Ga–O and 2 Zn–O"}, "atoms_within_3.5_Å_xyz": "F 0.00 0.00 0.00; Zn -1.21 1.07 -1.20; In -0.19 0.54 2.24; Ga 2.16 -1.08 0.52; Zn 0.69 -0.94 -2.32; O 1.39 -0.82 2.15; O 2.04 -1.71 -1.20; O -0.88 0.12 -2.84; O 1.09 2.15 1.77; O -1.00 2.83 -0.36; O -3.14 0.59 -0.90; O 3.37 0.32 0.23; O -2.06 1.62 2.20; Zn 0.78 3.39 0.06; O 1.82 0.61 -2.91", "its_own_atoms'_wavenumbers_cm⁻¹": [345, 212, 133], "formation_energy_eV": {"r²SCAN": -3.83, "HSE06": -3.87, "DD-PBE0": -4.43, "HISS": -4.69, "HSE06, relaxed": -3.89}, "of_which_the_images'_correction_in_r²SCAN_eV": 0.1, "to_add_for_a_free_energy_eV": {"against": "1 bar of F₂"}}], "note_on_the_runs": "A run of rough relaxations has up to four, with the time of all and the steps of the longest.", "run_times": ["rough r²SCAN relaxations of a search, in our DFT code, 17 runs (168 to 169 atoms): 80 to 1,372 s each on 4 vCPUs (AMD EPYC, Intel Xeon).", "relaxations with a learned potential, and not DFT (169 atoms): 8 s on one shared H100.", "r²SCAN relaxation and single point, in our DFT code, 2 runs (168 to 169 atoms): 182 to 472 s each on 8 vCPUs (AMD EPYC, Intel Xeon).", "single points in HSE06, DD-PBE0, HISS, with the search for lower states, in our DFT code (169 atoms): 62 s on one H100.", "HSE06 relaxation and single point, in our DFT code (169 atoms): 24 s on one H100.", "r²SCAN force constants by finite differences, in our DFT code, 2 runs (168 to 169 atoms): 247 to 603 s each on 8 vCPUs (AMD EPYC, Intel Xeon).", "the molecule F₂ in each method, with its modes, in our DFT code (2 atoms): 455 s on 8 vCPUs (Intel Xeon).", "rough r²SCAN relaxations of a search, in our DFT code (168 atoms): 42 s on 8 vCPUs (AMD EPYC).", "r²SCAN relaxation and single point, in our DFT code (168 atoms): 12 s on one H200.", "single points in HSE06, DD-PBE0, HISS, with the search for lower states, in our DFT code (168 atoms): 39 s on one H200.", "HSE06 relaxation and single point, in our DFT code (168 atoms): 20 s on one H200.", "single points in r²SCAN, HSE06, DD-PBE0, HISS, with the search for lower states, in our DFT code (168 atoms): 120 s on one H200.", "single points in HSE06, with the search for lower states, in our DFT code (168 atoms): 39 s on one H200."]}